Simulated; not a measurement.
{"formula": "NbV2Au2", "space_group": "I4/mmm", "property": "magnetic ordering temperature, exchange couplings and magnons", "method": {"name": "r²SCAN linear response, with a classical Monte Carlo", "program": "The DFT code and UppASD 6.0.2"}, "notes": ["The spins are turned slightly, with all the electrons free to relax, and the energy is mapped on E = −Σ J e·e over pairs of unit vectors, so a positive J favours parallel spins.", "The model leaves out anisotropy, which can hold a collinear order against a small gain.", "The Curie–Weiss temperature is much rougher than an ordering temperature, and can have the wrong sign where couplings compete.", "A coupling's neighbours are the number of such pairs that an atom of its first site has, on average.", "The values leave out spin–orbit coupling.", "The remaining notes are on the crystal's structure and ground state.", "r²SCAN can give a metal moments that are too large, or that the real one lacks, and can choose the wrong order.", "r²SCAN's large moments on V made several metals' volumes over 5% too large in our tests."], "caution": "Some of these results are doubtful; see the notes after them.", "structure": {"cell": {"a": 3.284, "c": 15.122}, "sites": [["Nb", "2a", 0, 0, 0], ["V", "4e", 0, 0, 0.4028], ["Au", "4e", 0, 0, 0.1952]], "relaxed_in": "r²SCAN", "starting_structure": "a calculated one from the Open Quantum Materials Database"}, "values": {"neel_temperature_K": null, "mean_field_temperature_K": null, "curie_weiss_temperature_K": -1260, "model_keeps_the_order": false, "magnon_bandwidth_meV": null, "mean_spins_with_what_they_induce_μB": {"V": 1.68}, "chief_couplings": [{"pair": "V–V", "distance_Å": 2.94, "neighbours": 1, "spins": "opposed", "J_meV": -118.6}, {"pair": "V–V", "distance_Å": 3.28, "neighbours": 4, "spins": "opposed", "J_meV": -27.4}, {"pair": "V–V", "distance_Å": 4.41, "neighbours": 4, "spins": "parallel", "J_meV": 14.5}, {"pair": "V–V", "distance_Å": 4.64, "neighbours": 2, "spins": "parallel", "J_meV": 14.5}, {"pair": "V–V", "distance_Å": 4.64, "neighbours": 2, "spins": "parallel", "J_meV": 9.6}, {"pair": "V–V", "distance_Å": 5.17, "neighbours": 2, "spins": "parallel", "J_meV": -15.3}, {"pair": "V–V", "distance_Å": 5.17, "neighbours": 2, "spins": "opposed", "J_meV": -9.9}, {"pair": "V–V", "distance_Å": 5.5, "neighbours": 4, "spins": "opposed", "J_meV": -17.9}]}, "ground_state": {"method": "r²SCAN", "program": "dft", "energy_above_hull_meV_per_atom": 24, "magnetic_order": "antiferromagnetic"}, "notes_on_the_results": {"notes": ["The state that began with all its spins parallel has lost its moments, and lies 141 meV per spin above this order in r²SCAN, which is far less than parallel spins do in the model. So its spins don't follow the model, and none of these values can be relied on.", "In this calculation it is a metal.", "All of one atom's couplings add up to: V +358 meV. In such a sum each counts as positive where it favours this order. The model fades them out between 12 and 24 Å, and each sum is of the faded ones, though the chief couplings are given whole. Pairs that the crystal's symmetry relates have different couplings in this order, which no Heisenberg model on a rigid lattice would give. The couplings are therefore averaged, and then add up to: V +378 meV. In the model, parallel spins lie 353 meV per spin above this order, with the structure held.", "In the model this order is stable against every small turn, so no spiral, canting or other order lies lower. That is for the averaged couplings. With those that were calculated, a small turn lowers this order's energy markedly, so a canted state or another order may lie lower.", "In a classical Monte Carlo (UppASD) it orders at 857 K, against 1460 K in mean field. In one direction its order has next to no stiffness, since its layers or chains are hardly coupled or since couplings cancel, and a lone layer or chain of such spins never quite orders. So the Monte Carlo's figure is only an estimate: the temperature at which the order spreads across the finite sample that was simulated, or across one of its layers. Whether and where the real crystal orders would depend on its anisotropy and on quantum fluctuations, which are left out.", "Magnons, by UppASD's linear spin-wave theory without anisotropy: their band is 539 meV wide, and long waves travel at 160 km/s in the fastest direction. The long waves' speed in the slowest direction couldn't be settled. The higher magnons would be broadened by the electrons' spin flips.", "Since the couplings that were calculated leave this order far from stable, neither its ordering temperatures nor its magnons count as values.", "The response is on a k-mesh of 648 points, with a smearing of 0.1 eV.", "A metal's distant couplings converge slowly. In our test on 142 metals of up to 16 atoms, by the force theorem, a k-mesh 1.5 times as fine, with the couplings faded out by 36 Å, changed the mean-field temperature by a median 1%. It changed those stiffnesses and magnon speeds that we would give as values by a median 3%, and one in ten by over 14%, and it reversed the order's stability against small turns in 9 of the metals."]}, "run_times": {"this_property": ["r²SCAN single point (10 atoms, 120 k-points, spin-polarised, light settings): 25 s on 4 vCPUs (Intel Xeon).", "r²SCAN single point with exchange couplings (10 atoms, 648 k-points, spin-polarised): 16 min on 8 vCPUs (Intel Xeon).", "UppASD, classical Heisenberg Monte Carlo temperature scan with the model's ground state and spin waves (4 spins and 2,842 couplings per cell, supercells of some thousands of spins): 5.2 min on 4 vCPUs (Intel Xeon).", "Together these used 2.5 vCPU-hours."]}}